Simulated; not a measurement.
{"formula": "ScZn17Al", "space_group": "R3m", "property": "orbital make-up of the electronic states", "method": {"name": "r²SCAN, with Löwdin's projections of the states", "program": "our DFT code", "known_error": "In our tests on 61 crystals, our DFT code and VASP agreed within 0.05 eV on a centre and 1 point on a share nine times in ten, but another choice of orbitals often changes a share by 10 to 60% of itself, and typically moves a centre by 0.1 eV, or by 0.3 for an early metal's d and 0.7 for a metal's p."}, "notes": ["Our DFT code projects the states on free atoms' orbitals, made orthogonal by Löwdin's method, and our own script averages over energy, so counts and shares are approximate.", "A shell's centre is the mean energy of the middle 80% of its filled states, over all its element's atoms, and its marks are the means around their 10% and 90% points. Its count includes its share of the bonds, so a formally empty shell has one too.", "In our tests against measurement (in arXiv:1505.05245 and arXiv:2007.11150), r²SCAN put the d states of Zn and Cd 1.6 to 3.2 eV too high.", "Energies are from the Fermi level, and states are counted down to −17 eV. A shell may have gaps between its marks, so its centre is a mean and needn't be a level. Weight in a distant band can pull a mark far out, and the centre too.", "Densities of states are of both spins, and are converged to about 5%, except beside narrow peaks and in dips. Those at the Fermi level are averaged over about 0.1 eV, so beside a steep edge they take in its tail.", "The d shell of Sc is wide enough to take in part of the neighbours' states, so its weight in the filled states and at the Fermi level can be too high."], "caution": "Some of these results are doubtful; see the notes after them.", "structure": {"cell": {"a": 8.667, "c": 13.217}, "sites": [["Sc", "3a", 0, 0, 0.0001], ["Zn", "3a", 0, 0, 0.2364], ["Zn", "3a", 0, 0, 0.433], ["Zn", "9b", 0.1638, 0.8362, 0.1593], ["Zn", "9b", 0.1662, 0.8338, 0.8316], ["Zn", "9b", 0.1678, 0.8322, 0.5127], ["Zn", "18c", 0.0049, 0.3522, 0.0005], ["Al", "3a", 0, 0, 0.7523]], "relaxed_in": "r²SCAN", "starting_structure": "a calculated one from the Alexandria database"}, "values": {"filled_shells": {"Sc 3d": {"electrons_per_atom": 2.4, "centre_eV": -1.58, "lower_mark_eV": -5.7, "upper_mark_eV": -0.3}, "Zn 3d": {"electrons_per_atom": 10.0, "centre_eV": -7.96, "lower_mark_eV": -8.7, "upper_mark_eV": -7.3}, "Al 3p": {"electrons_per_atom": 3.3, "centre_eV": -3.56, "lower_mark_eV": -8.4, "upper_mark_eV": -0.7}}, "states_at_the_fermi_level_per_eV_per_atom": 0.22, "mean_states_per_eV_per_atom_in_ranges_from_the_fermi_level": {"−1.5 to 0 eV": 0.29, "−0.3 to 0 eV": 0.25, "0 to 0.3 eV": 0.19, "0 to 1.5 eV": 0.26}, "shares_at_the_fermi_level_percent": {"Sc 3d": 15, "Al 3p": 8, "Zn 3d": 2, "the rest": 74}, "states_at_the_fermi_level_per_eV_per_atom_of_its_element": {"Sc 3d": 0.62, "Zn 3d": 0.006, "Al 3p": 0.35}}, "ground_state": {"method": "r²SCAN", "program": "our DFT code", "energy_above_hull_meV_per_atom": 37, "magnetic_order": "none"}, "notes_on_the_results": {"notes": ["Within 1.5 eV of the Fermi level the density of states, per eV and atom and averaged over about 0.1 eV, is highest (0.45) at +1.45 eV. Within 1.5 eV of the Fermi level it is lowest (0.18) at +0.15 eV.", "The rest of the states lies in shells that aren't named, such as most elements' outer s, or in no orbital, as between the atoms. At the Fermi level it is so large that the named shells are a poor description. Most metals' empty p shells aren't projected on, so their neighbours' counts and shares take in part of that weight."]}, "run_times": {"this_property": ["Our DFT code, r²SCAN single point with density of states (19 atoms, 6×6×6 k-mesh, 10×10×10 k-mesh for the density of states): 59 s on 16 vCPUs (AMD EPYC)."]}}